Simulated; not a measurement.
{"formula": "Fe8Al3", "space_group": "R-3m", "property": "relaxed structure and formation energy", "method": {"name": "r²SCAN", "program": "dft", "known_error": "On magnetic metals in our tests, it missed measured formation enthalpies by 0.08 eV per atom and volumes by 2% on average. Its competing phases and elements may have used one too. Put on one zero, their energies agreed within 0.13 meV per atom in nine of ten, but about one magnetic run in fifty ended in another state."}, "notes": ["A learned potential took the relaxation's first steps, and DFT finished it. No distortion of lower symmetry was looked for, except any that an order of spins or orbitals brings, so the crystal may be unstable against one.", "The hull is built from a list of measured and predicted phases of these elements, in the same method. Most of those were relaxed by a learned potential and then loosely by DFT, which in a few left the potential's cell as it was.", "In our tests the cohesive energies of 22 transition metals missed by 0.4 eV per atom on average, and a compound carries its elements' errors in proportion.", "The states at the Fermi level are averaged over about 0.1 eV.", "A label such as Fe1 counts that element's sites, in the structure's order.", "The formation energy is relative to ferromagnetic bcc Fe and fcc Al.", "Our list of phases has no other structure of this formula, so none was compared.", "r²SCAN puts the magnetic metals Cr, Fe and Co too low in energy beside many of their compounds, so one that has been made can seem unstable, most of all where that element is among its competing phases. In our tests, the formation energies of CoSb, Co₂P, Zr₂Co, HfCo₂, FeGe, FeSi and Cr₃Si lay about 0.1 to 0.2 eV per atom above measured ones, but those of Pt's alloys with Cr or Fe (CrPt₃, FePt, FePt₃ and Fe₃Pt) lay about as far below.", "r²SCAN can give a metal moments that are too large, or that the real one lacks, and can choose the wrong order."], "caution": "Some of these results are doubtful; see the notes after them.", "structure": {"cell": {"a": 4.096, "c": 27.618}, "sites": [["Fe", "6c", 0, 0, 0.0904], ["Fe", "6c", 0, 0, 0.1783], ["Fe", "6c", 0, 0, 0.2726], ["Fe", "6c", 0, 0, 0.3626], ["Al", "3a", 0, 0, 0], ["Al", "6c", 0, 0, 0.4523]], "relaxed_in": "r²SCAN", "before_relaxation": {"source": "a calculated one from the Alexandria database", "space_group": "R-3m", "cell": {"a": 4.069, "c": 27.553}, "sites": [["Fe", "6c", 0, 0, 0.0901], ["Fe", "6c", 0, 0, 0.1782], ["Fe", "6c", 0, 0, 0.273], ["Fe", "6c", 0, 0, 0.3627], ["Al", "3a", 0, 0, 0], ["Al", "6c", 0, 0, 0.4519]]}}, "values": {"formation_energy_eV_per_atom": -0.174, "energy_above_hull_meV_per_atom": 25, "cohesive_energy_eV_per_atom": 4.55, "band_gap_eV": 0.0, "states_at_fermi_level_per_eV_per_atom": 0.73, "unenhanced_sommerfeld_coefficient_mJ_per_K2_per_mol_of_atoms": 1.72, "density_g_per_cm3": 6.55, "volume_Å3_per_atom": 12.16, "magnetic_order": "ferromagnetic", "kind_of_order_is_decided_in_this_method": true, "net_moment_μB_per_formula_unit": 19.52, "dimensions_of_bonding": 3, "is_polar": false, "nearest_neighbours_Å": {"Fe–Fe": 2.43, "Fe–Al": 2.48}, "neighbours": {"Fe1": "10 Fe (4 at 2.43 to 2.50 and 6 at 2.91 to 2.96 Å) and 4 Al (3 at 2.49 and 1 at 2.50 Å)", "Fe2": "5 Fe (1 at 2.43, 3 at 2.45 and 1 at 2.60 Å) and 6 Al (3 at 2.57 and 3 at 2.88 Å)", "Fe3": "8 Fe at 2.49 to 2.60 Å and 6 Al (3 at 2.86 and 3 at 2.90 Å)", "Fe4": "4 Al (1 at 2.48 and 3 at 2.50 Å) and 10 Fe (4 at 2.49 to 2.52 and 6 at 2.87 to 2.91 Å)", "Al1": "14 Fe (8 at 2.50 and 6 at 2.90 Å)", "Al2": "13 Fe at 2.48 to 2.88 Å and 1 Al at 2.63 Å"}, "lowest_mixture_of_other_formulas": [{"formula": "Fe3Al", "space_group": "R-3m", "share_of_atoms": 0.727, "formation_energy_eV_per_atom": -0.188, "structure_is_from": "our own calculations"}, {"formula": "Fe2Al", "space_group": "P-3m1", "share_of_atoms": 0.273, "formation_energy_eV_per_atom": -0.227, "structure_is_from": "Alexandria"}], "energy_above_that_mixture_meV_per_atom": 25}, "notes_on_the_results": {"notes": ["In a separate calculation of its elastic constants at 0 K, a strain lowered the structure's energy, so it came out mechanically unstable. These values are for it undistorted.", "The relaxed crystal is itself among the listed phases, one from Alexandria."]}, "run_times": {"relaxation_and_ground_state": ["The learned potential PET-OMat, first guess at the structure, which DFT may not use (11 atoms): 12 s on 4 vCPUs (Intel Xeon).", "r²SCAN single point, 31 runs: from 8 s (11 atoms, 338 k-points, spin-polarised, light settings) to 2.2 min (22 atoms, 196 k-points, spin-polarised, light settings) on 4 vCPUs, summing to 13 min.", "r²SCAN single point, 12 runs (22 atoms, spin-polarised, light settings): from 5 s (169 k-points) to 15 s (196 k-points) on 16 vCPUs, summing to 1.8 min.", "r²SCAN single point, 3 runs (spin-polarised, light settings): from 3 s (22 atoms, 196 k-points) to 3 s (44 atoms, 108 k-points) on one H100 GPU, summing to 9 s.", "r²SCAN relaxation, 2 runs (11 atoms, 392 k-points, spin-polarised, 6 steps): 36 s to 1.7 min each on 4 vCPUs (Intel Xeon).", "r²SCAN relaxation (22 atoms, 196 k-points, spin-polarised, 6 steps): 25 s on 16 vCPUs (Intel Xeon).", "r²SCAN relaxation (44 atoms, 72 k-points, spin-polarised, 7 steps): 5 s on one H100 GPU.", "r²SCAN single point (11 atoms, 338 k-points, spin-polarised, light settings): 6.7 min on 4 vCPUs (Intel Xeon Platinum 8375C).", "r²SCAN single point with band energies (11 atoms, 722 k-points, bands at 208 k-points, spin-polarised): 61 s on 4 vCPUs (Intel Xeon 6975P-C).", "Together these used 2.2 vCPU-hours and 15 s of an H100."]}}